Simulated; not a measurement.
{"formula": "Ca2Ag5Zn4", "space_group": "Immm", "property": "electric field gradients and quadrupole couplings", "method": {"name": "r²SCAN", "program": "dft", "known_error": "In our tests on 74 crystals, 83 quadrupole couplings of various elements lay typically 10% from the measured ones, and within 25% four times in five, though small ones can be far off."}, "notes": ["The gradients are for atoms at rest. Vzz is the tensor's principal value of largest size. A coupling is the size of eQVzz/h, for the isotope's tabulated quadrupole moment Q (Stone, IAEA, INDC(NDS)-0833, 2021). A site's number counts its element's sites in the structure's order."], "caution": "Some of these results are doubtful; see the notes after them.", "structure": {"cell": {"a": 5.603, "b": 8.981, "c": 8.675}, "sites": [["Ca", "4i", 0, 0, 0.234], ["Ag", "2b", 0, 0.5, 0.5], ["Ag", "8n", 0.2486, 0.2793, 0], ["Zn", "8l", 0, 0.3411, 0.2516]], "relaxed_in": "r²SCAN", "starting_structure": "a calculated one from the Alexandria database"}, "values": {"sites": {"Ca": {"Vzz_1e21_V_per_m2": 1.89, "asymmetry": 0.36, "isotope": "43Ca", "quadrupole_coupling_size_MHz": 1.87, "highest_NQR_line_MHz": 0.394}, "Ag1": {"Vzz_1e21_V_per_m2": 9.8, "asymmetry": 0.73}, "Ag2": {"Vzz_1e21_V_per_m2": 8.68, "asymmetry": 0.25}, "Zn": {"Vzz_1e21_V_per_m2": -4.07, "asymmetry": 0.1, "Vzz_axis": "towards a neighbouring Ag", "isotope": "67Zn", "quadrupole_coupling_size_MHz": 12.0, "highest_NQR_line_MHz": 3.59}}}, "ground_state": {"method": "r²SCAN", "program": "dft", "energy_above_hull_meV_per_atom": 76, "magnetic_order": "none"}, "notes_on_the_results": {"notes": ["Among the atoms of Zn, Vzz lies along 2 different directions.", "At Ca, Ag1 and Ag2, a coarser mesh of k-points may change the gradient by up to a quarter, or by 0.04 × 10²¹ V/m² where it is small."]}, "run_times": {"this_property": ["r²SCAN single point with electric field gradients (11 atoms, 1,008 k-points): 31 s on 16 vCPUs (Intel Xeon).", "r²SCAN single point with electric field gradients (11 atoms, 384 k-points): 39 s on 4 vCPUs (Intel Xeon).", "Together these used 11 vCPU-minutes."]}}